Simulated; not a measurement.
{"formula": "Rb2CdTiS4", "space_group": "Pmmn", "property": "effective masses", "method": {"name": "r²SCAN+rVV10 without spin–orbit coupling or phonons, as the bare bands' conductivity masses, averaged over each edge's carriers at 300 K", "program": "The DFT code and BoltzTraP2 26.3.1", "known_error": "In our tests against HSE06 with spin–orbit coupling, r²SCAN's mean masses were 8% off for the electrons of 12 semiconductors and 13% off for the holes of nine, which were mostly too light."}, "notes": ["A carrier's mass is the harmonic mean over directions.", "The distance to the next band is the least at one k-point, among the states within 0.1 eV of the edge.", "Coordinates of k are in the reciprocal axes of the conventional cell.", "The remaining notes are on the crystal's structure and ground state.", "The gap in r²SCAN+rVV10 is typically 20 to 30% too narrow, by our tests."], "values": {"electron_mass_mₑ": 1.3, "electron_masses_by_direction_mₑ": {"along b": 0.68, "along a": 1.2, "along c": 13}, "electron_density_of_states_mass_mₑ": 1.8, "effective_density_of_conduction_states_at_300_K_per_cm3": 5.8e+19, "conduction_bottom_at": "zone-boundary point k = (0, 0, 0.5)", "distance_to_the_next_conduction_band_eV": 0.04, "hole_mass_mₑ": 1.7, "hole_masses_by_direction_mₑ": {"along b": 0.98, "along c": 2.4, "along a": 2.8}, "hole_density_of_states_mass_mₑ": 1.8, "effective_density_of_valence_states_at_300_K_per_cm3": 5.9e+19, "valence_top_at": "Γ", "distance_to_the_next_valence_band_eV": 0.14}, "structure": {"origin_choice": 2, "cell": {"a": 7.281, "b": 8.027, "c": 8.15}, "sites": [["Rb", "4e", 0.25, 0.5045, 0.2493], ["Cd", "2a", 0.25, 0.25, 0.8051], ["Ti", "2b", 0.25, 0.75, 0.8164], ["S", "4e", 0.25, 0.5191, 0.6514], ["S", "4f", 0.5062, 0.25, 0.0194]], "relaxed_in": "r²SCAN+rVV10", "starting_structure": "a calculated one from the Alexandria database"}, "ground_state": {"method": "r²SCAN+rVV10", "program": "dft", "energy_above_hull_meV_per_atom": 83, "magnetic_order": "none"}, "notes_on_the_results": {"notes": ["The remaining notes are on the crystal's structure and ground state.", "The crystal's relaxation began in space group Pmn2_1 with 16 atoms in the primitive cell, and ended within 0.03 Å of the higher symmetry of space group Pmmn."]}, "run_times": {"this_property": ["r²SCAN+rVV10 single point with band energies, 5 runs (16 atoms, 24 k-points): from 6 s (bands at 30 k-points) to 54 s (bands at 320 k-points) on 16 vCPUs, summing to 3.0 min.", "BoltzTraP2, band interpolation and Boltzmann transport (16 atoms, 7 bands, 368 irreducible k-points): 4 s on 4 vCPUs (AMD EPYC).", "Together these used 48 vCPU-minutes."]}}